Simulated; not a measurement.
{"material": "K(110) on Al-ended Ti₂AlC(0001) (211 MAX structure)", "family": "metal films on conducting carbides and nitrides", "design": {"metal": "K(110)", "substrate": "Ti2AlC(0001):Al"}, "interface": "K(110) on Al-ended Ti₂AlC(0001) (211 MAX structure)", "metal_structure": "bcc", "model": "A clean film on a clean face, at 0 K. It is strained to a common cell with at least six of its atoms to a layer, and never to a smaller one or a multiple of that, even where the two lattices match, so it usually meets the face at many different sites. The work of adhesion is the work to part them, or twice the metal's surface energy if that is less. The contact angle follows from it by the Young–Dupré equation.", "method": "r²SCAN+rVV10 with PAW at 450 eV, in the DFT code. The learned potential PET-MAD searched for the face's reconstruction and the film's placing, and DFT relaxed the lowest that it found, with the ceramic's lower half held and the film's outer layers rigid. There is no dipole correction. Each material's crystal and surface energy, and an insulator's band edges, were calculated once beforehand, and aren't among this design's timed runs.", "check_against_measurements": {"summary": "The work of adhesion was compared with published wetting, mostly read at second hand (Samsonov 1980, Xiao 1996, Nicholas 1998, Frage 2002, and others). Nearly all is of liquid drops, whose works were divided by 0.78, the median ratio of the liquids' measured tensions to the calculated surface energies. Only six pairs on these crystals were scored, too few for a verdict. Changes between Ag, Cu, Co and Ni on TiN were 0.89 J/m² off, against 1.68 for predicting none. The one change of substrate was 2.7 J/m² off, against a single doubtful angle for Co on ZrN, so the least change is supported only for a change of metal. On TiN and TiC, Ag, Cu, Co and Sn came out 0.5 to 1.2 J/m² too high. Pairs that reacted in the laboratory or were disputed were left out, though some are allowed here, such as Co on TiC. The angle was not scored, and the height is unchecked. Those six are all on the rock salt structure. Two that were found later, Cu on Mo₂C and Ag on Ti₂SnC, were missed by 0.1 and 0.2 J/m². The second was calculated to wet fully, so its value is just twice silver's surface energy. The other structures are unchecked, as are films of Sb, Bi and compounds.", "properties": {"work of adhesion": {"bar": "missed, with an error in a change of 1.30 J/m² where at most 0.45 was allowed, on 4 independent changes where 8 were needed", "least_change_taken_as_resolved": "1.5 J/m²"}}}, "warnings": ["This face's ending names its highest atoms, or an ionic crystal's highest cation, which needn't make up its whole outer plane."], "work_of_adhesion_J_per_m2": 0.26, "work_to_part_J_per_m2": 0.69, "work_to_part_before_sides_relax_J_per_m2": 0.71, "work_to_part_by_PET_MAD_J_per_m2": 0.68, "given_back_as_sides_relax_J_per_m2": {"film": 0.0, "ceramic": 0.02}, "contact_angle_degrees": 0, "metal_surface_energy_J_per_m2": 0.13, "ceramic_surface_energy_mean_of_both_faces_J_per_m2": 2.33, "first_layer_above_highest_ceramic_atom_angstrom": 3.11, "first_layer_to_nearest_ceramic_atom": {"K–Al": {"least_angstrom": 3.33, "mean_angstrom": 3.47, "film_atoms": 6, "film_atoms_near_the_least": 6, "near_means_within_angstrom": 0.35}, "K–Ti": {"least_angstrom": 5.4, "mean_angstrom": 5.53, "film_atoms": 6, "film_atoms_near_the_least": 6, "near_means_within_angstrom": 0.35}, "K–C": {"least_angstrom": 6.51, "mean_angstrom": 6.66, "film_atoms": 6, "film_atoms_near_the_least": 6, "near_means_within_angstrom": 0.35}}, "in_the_top_angstrom_of_a_cell_of_the_bare_face": "1 Al", "area_angstrom2": 120.8, "film_principal_strains": [0.0168, -0.0037], "angle_as_laid_between_film_shortest_in_plane_bond_and_face_shortest_repeat_degrees": 0.0, "k_mesh": [3, 2, 1], "crystals": ["Ti₂AlC is indexed in P63/mmc, with a = 3.049 Å, c = 13.687 Å, as DFT relaxed it. It started from the Materials Project's entry mp-12990, which PET-MAD relaxed first."], "structure_relaxed_by_PET_MAD": {"cell_angstrom": [[4.574, 7.923, 0.0], [-13.722, 2.641, 0.0], [0.0, 0.0, 36.754]], "elements": ["Al", "Al", "Al", "Al", "Al", "Al", "Al", "Al", "Al", "Al", "Al", "Al", "Al", "Al", "Al", "Ti", "Ti", "Ti", "Ti", "Ti", "Ti", "Ti", "Ti", "Ti", "Ti", "Ti", "Ti", "Ti", "Ti", "Ti", "C", "C", "C", "C", "C", "C", "C", "C", "C", "C", "C", "C", "C", "C", "C", "Ti", "Ti", "Ti", "Ti", "Ti", "Ti", "Ti", "Ti", "Ti", "Ti", "Ti", "Ti", "Ti", "Ti", "Ti", "Al", "Al", "Al", "Al", "Al", "Al", "Al", "Al", "Al", "Al", "Al", "Al", "Al", "Al", "Al", "Ti", "Ti", "Ti", "Ti", "Ti", "Ti", "Ti", "Ti", "Ti", "Ti", "Ti", "Ti", "Ti", "Ti", "Ti", "C", "C", "C", "C", "C", "C", "C", "C", "C", "C", "C", "C", "C", "C", "C", "Ti", "Ti", "Ti", "Ti", "Ti", "Ti", "Ti", "Ti", "Ti", "Ti", "Ti", "Ti", "Ti", "Ti", "Ti", "K", "K", "K", "K", "K", "K", "K", "K", "K", "K", "K", "K", "K", "K", "K", "K", "K", "K", "K", "K", "K", "K", "K", "K"], "positions_angstrom": [[-10.752, 6.209, 16.931], [-7.517, 6.206, 16.903], [-4.562, 6.237, 16.923], [-1.556, 6.074, 16.904], [-12.205, 3.52, 16.959], [-9.195, 3.431, 16.892], [-6.172, 3.497, 16.946], [-2.958, 3.486, 16.884], [-0.035, 3.534, 16.799], [-9.078, 8.77, 16.956], [-6.051, 8.782, 16.792], [-3.132, 8.842, 16.881], [-4.493, 0.921, 16.918], [-1.485, 0.956, 16.9], [1.422, 6.118, 16.924], [-9.148, 7.038, 14.658], [-6.09, 7.04, 14.619], [-3.052, 7.043, 14.639], [-0.01, 7.04, 14.647], [-10.682, 4.401, 14.648], [-7.631, 4.397, 14.657], [-4.576, 4.4, 14.674], [-1.528, 4.399, 14.609], [1.515, 4.403, 14.63], [-7.623, 9.683, 14.644], [-9.15, 1.758, 14.606], [-6.104, 1.758, 14.656], [-3.043, 1.76, 14.63], [0.004, 1.758, 14.632], [3.045, 7.037, 14.681], [-7.627, 7.92, 13.476], [-4.573, 7.919, 13.455], [-1.527, 7.923, 13.482], [1.525, 7.917, 13.488], [-9.151, 5.28, 13.491], [-6.1, 5.274, 13.486], [-3.057, 5.28, 13.475], [-0.002, 5.283, 13.463], [3.05, 5.282, 13.492], [-10.678, 2.642, 13.468], [-7.622, 2.642, 13.473], [-4.577, 2.641, 13.489], [-1.525, 2.636, 13.458], [1.524, 2.639, 13.471], [-0.004, -0.007, 13.488], [-10.671, 6.162, 12.335], [-7.628, 6.156, 12.335], [-4.578, 6.153, 12.326], [-1.529, 6.164, 12.324], [-12.202, 3.517, 12.328], [-9.15, 3.525, 12.329], [-6.098, 3.519, 12.337], [-3.059, 3.518, 12.327], [0.0, 3.518, 12.318], [-9.154, 8.8, 12.339], [-6.106, 8.801, 12.319], [-3.046, 8.802, 12.323], [-4.576, 0.878, 12.336], [-1.527, 0.869, 12.332], [1.527, 6.163, 12.334], [-9.148, 7.042, 10.059], [-6.099, 7.042, 10.059], [-3.049, 7.042, 10.059], [0.0, 7.042, 10.059], [-10.673, 4.401, 10.059], [-7.624, 4.401, 10.059], [-4.574, 4.401, 10.059], [-1.525, 4.401, 10.059], [1.525, 4.401, 10.059], [-7.624, 9.683, 10.059], [-9.148, 1.761, 10.059], [-6.099, 1.761, 10.059], [-3.049, 1.761, 10.059], [0.0, 1.761, 10.059], [3.049, 7.042, 10.059], [-10.674, 6.161, 7.792], [-7.624, 6.161, 7.792], [-4.575, 6.161, 7.792], [-1.525, 6.161, 7.792], [-12.198, 3.52, 7.792], [-9.149, 3.52, 7.792], [-6.1, 3.52, 7.792], [-3.05, 3.52, 7.792], [-0.001, 3.52, 7.792], [-9.149, 8.802, 7.792], [-6.1, 8.802, 7.792], [-3.05, 8.802, 7.792], [-0.001, 8.802, 7.792], [-1.525, 0.88, 7.792], [1.524, 6.161, 7.792], [-7.624, 7.922, 6.618], [-4.575, 7.922, 6.618], [-1.525, 7.922, 6.618], [1.524, 7.922, 6.618], [-9.149, 5.281, 6.618], [-6.099, 5.281, 6.618], [-3.05, 5.281, 6.618], [-0.001, 5.281, 6.618], [3.049, 5.281, 6.618], [-10.674, 2.641, 6.618], [-7.624, 2.641, 6.618], [-4.575, 2.641, 6.618], [-1.525, 2.641, 6.618], [1.524, 2.641, 6.618], [4.574, 7.922, 6.618], [-9.149, 7.042, 5.5], [-6.099, 7.042, 5.5], [-3.05, 7.042, 5.5], [-0.0, 7.042, 5.5], [-10.674, 4.401, 5.5], [-7.624, 4.401, 5.5], [-4.575, 4.401, 5.5], [-1.525, 4.401, 5.5], [1.524, 4.401, 5.5], [-7.624, 9.683, 5.5], [-4.575, 9.683, 5.5], [-6.099, 1.761, 5.5], [-3.05, 1.761, 5.5], [-0.0, 1.761, 5.5], [3.049, 7.042, 5.5], [-6.438, 9.085, 19.926], [-1.699, 8.019, 19.851], [-10.883, 9.833, 19.898], [-4.378, 13.106, 19.842], [0.196, 12.183, 19.892], [-8.82, 13.87, 19.943], [-7.692, 11.427, 23.754], [-3.103, 10.577, 23.65], [1.452, 9.657, 23.69], [-9.983, 7.468, 23.781], [-5.402, 6.628, 23.757], [-0.839, 5.707, 23.769], [-6.517, 9.053, 27.505], [-1.943, 8.173, 27.505], [-11.092, 9.933, 27.505], [-4.23, 13.014, 27.505], [0.344, 12.134, 27.505], [-8.804, 13.894, 27.505], [-7.661, 11.474, 31.254], [-3.087, 10.593, 31.254], [1.487, 9.713, 31.254], [-9.948, 7.512, 31.254], [-5.374, 6.632, 31.254], [-0.8, 5.752, 31.254]]}, "structure_relaxed_by_DFT": {"cell_angstrom": [[4.574, 7.923, 0.0], [-13.722, 2.641, 0.0], [0.0, 0.0, 36.754]], "elements": ["Al", "Al", "Al", "Al", "Al", "Al", "Al", "Al", "Al", "Al", "Al", "Al", "Al", "Al", "Al", "Ti", "Ti", "Ti", "Ti", "Ti", "Ti", "Ti", "Ti", "Ti", "Ti", "Ti", "Ti", "Ti", "Ti", "Ti", "C", "C", "C", "C", "C", "C", "C", "C", "C", "C", "C", "C", "C", "C", "C", "Ti", "Ti", "Ti", "Ti", "Ti", "Ti", "Ti", "Ti", "Ti", "Ti", "Ti", "Ti", "Ti", "Ti", "Ti", "Al", "Al", "Al", "Al", "Al", "Al", "Al", "Al", "Al", "Al", "Al", "Al", "Al", "Al", "Al", "Ti", "Ti", "Ti", "Ti", "Ti", "Ti", "Ti", "Ti", "Ti", "Ti", "Ti", "Ti", "Ti", "Ti", "Ti", "C", "C", "C", "C", "C", "C", "C", "C", "C", "C", "C", "C", "C", "C", "C", "Ti", "Ti", "Ti", "Ti", "Ti", "Ti", "Ti", "Ti", "Ti", "Ti", "Ti", "Ti", "Ti", "Ti", "Ti", "K", "K", "K", "K", "K", "K", "K", "K", "K", "K", "K", "K", "K", "K", "K", "K", "K", "K", "K", "K", "K", "K", "K", "K"], "positions_angstrom": [[-10.741, 6.202, 16.904], [-7.514, 6.219, 16.877], [-4.572, 6.189, 16.897], [-1.545, 6.063, 16.88], [-12.226, 3.505, 16.905], [-9.197, 3.431, 16.861], [-6.155, 3.532, 16.923], [-2.968, 3.5, 16.842], [-0.025, 3.514, 16.777], [-9.127, 8.817, 16.92], [-6.06, 8.781, 16.778], [-3.145, 8.839, 16.841], [-4.495, 0.925, 16.912], [-1.473, 0.929, 16.866], [1.477, 6.113, 16.888], [-9.149, 7.042, 14.651], [-6.09, 7.04, 14.614], [-3.052, 7.041, 14.635], [-0.006, 7.039, 14.645], [-10.682, 4.401, 14.639], [-7.63, 4.399, 14.649], [-4.575, 4.398, 14.655], [-1.524, 4.397, 14.603], [1.52, 4.4, 14.62], [-7.625, 9.683, 14.631], [-9.153, 1.759, 14.6], [-6.101, 1.76, 14.651], [-3.041, 1.758, 14.627], [0.003, 1.758, 14.615], [3.046, 7.039, 14.654], [-7.627, 7.92, 13.477], [-4.57, 7.919, 13.456], [-1.525, 7.924, 13.488], [1.524, 7.917, 13.486], [-9.15, 5.282, 13.493], [-6.1, 5.273, 13.481], [-3.055, 5.281, 13.473], [0.0, 5.286, 13.464], [3.052, 5.282, 13.484], [-10.678, 2.644, 13.466], [-7.619, 2.643, 13.475], [-4.576, 2.64, 13.488], [-1.524, 2.636, 13.456], [1.527, 2.64, 13.465], [-0.004, -0.006, 13.474], [-10.667, 6.162, 12.338], [-7.627, 6.157, 12.341], [-4.575, 6.155, 12.332], [-1.526, 6.167, 12.333], [-12.199, 3.519, 12.329], [-9.147, 3.527, 12.335], [-6.097, 3.519, 12.342], [-3.056, 3.519, 12.332], [0.002, 3.521, 12.323], [-9.15, 8.798, 12.339], [-6.103, 8.801, 12.326], [-3.042, 8.803, 12.333], [-4.575, 0.878, 12.344], [-1.527, 0.872, 12.332], [1.527, 6.164, 12.338], [-9.148, 7.042, 10.059], [-6.099, 7.042, 10.059], [-3.049, 7.042, 10.059], [0.0, 7.042, 10.059], [-10.673, 4.401, 10.059], [-7.624, 4.401, 10.059], [-4.574, 4.401, 10.059], [-1.525, 4.401, 10.059], [1.525, 4.401, 10.059], [-7.624, 9.683, 10.059], [-9.148, 1.761, 10.059], [-6.099, 1.761, 10.059], [-3.049, 1.761, 10.059], [0.0, 1.761, 10.059], [3.049, 7.042, 10.059], [-10.674, 6.161, 7.792], [-7.624, 6.161, 7.792], [-4.575, 6.161, 7.792], [-1.525, 6.161, 7.792], [-12.198, 3.52, 7.792], [-9.149, 3.52, 7.792], [-6.1, 3.52, 7.792], [-3.05, 3.52, 7.792], [-0.001, 3.52, 7.792], [-9.149, 8.802, 7.792], [-6.1, 8.802, 7.792], [-3.05, 8.802, 7.792], [-0.001, 8.802, 7.792], [-1.525, 0.88, 7.792], [1.524, 6.161, 7.792], [-7.624, 7.922, 6.618], [-4.575, 7.922, 6.618], [-1.525, 7.922, 6.618], [1.524, 7.922, 6.618], [-9.149, 5.281, 6.618], [-6.099, 5.281, 6.618], [-3.05, 5.281, 6.618], [-0.001, 5.281, 6.618], [3.049, 5.281, 6.618], [-10.674, 2.641, 6.618], [-7.624, 2.641, 6.618], [-4.575, 2.641, 6.618], [-1.525, 2.641, 6.618], [1.524, 2.641, 6.618], [4.574, 7.922, 6.618], [-9.149, 7.042, 5.5], [-6.099, 7.042, 5.5], [-3.05, 7.042, 5.5], [-0.0, 7.042, 5.5], [-10.674, 4.401, 5.5], [-7.624, 4.401, 5.5], [-4.575, 4.401, 5.5], [-1.525, 4.401, 5.5], [1.524, 4.401, 5.5], [-7.624, 9.683, 5.5], [-4.575, 9.683, 5.5], [-6.099, 1.761, 5.5], [-3.05, 1.761, 5.5], [-0.0, 1.761, 5.5], [3.049, 7.042, 5.5], [-6.459, 9.069, 20.074], [-1.854, 8.049, 19.989], [-11.004, 9.928, 20.046], [-4.253, 13.062, 19.992], [0.3, 12.082, 20.041], [-8.73, 13.908, 20.08], [-7.68, 11.442, 23.856], [-3.107, 10.566, 23.805], [1.467, 9.675, 23.839], [-9.974, 7.477, 23.84], [-5.399, 6.607, 23.846], [-0.835, 5.72, 23.853], [-6.517, 9.047, 27.567], [-1.943, 8.167, 27.567], [-11.092, 9.927, 27.567], [-4.23, 13.008, 27.567], [0.344, 12.128, 27.567], [-8.804, 13.888, 27.567], [-7.661, 11.468, 31.316], [-3.087, 10.587, 31.316], [1.487, 9.707, 31.316], [-9.948, 7.506, 31.316], [-5.374, 6.626, 31.316], [-0.8, 5.746, 31.316]]}, "work_of_adhesion_is_capped": "The calculated work to part is larger than the metal's own work of cohesion, so the work of adhesion is the latter. The work to part is the interface's, and a margin of under about 0.1 J/m² doesn't settle which would break first.", "run_times": ["search of a film's placings with PET-MAD (144 atoms): 77 s on 16 vCPUs (AMD EPYC).", "r²SCAN+rVV10 relaxation of a slab, 5 runs (24 to 144 atoms): 23 to 340 s each on 16 vCPUs (AMD EPYC, Intel Xeon)."]}